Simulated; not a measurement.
{"formula": "CuScO2", "space_group": "P6_3/mmc", "property": "band gap", "method": {"name": "HSE06, without phonons or spin–orbit coupling, but for the values that name the coupling", "program": "dft", "known_error": "In our tests on 80 compounds of Cu or Ag, HSE06 missed the measured gap by 0.35 eV on average, and was usually too narrow."}, "notes": ["The remaining notes are on the crystal's structure and ground state.", "r²SCAN binds monovalent Cu in oxides too weakly against divalent Cu and the metal, by about 0.1 eV for each Cu atom in our test against measurement. So it makes Cu₂O unstable against CuO and Cu, though the real one is stable."], "values": {"band_gap_eV": 3.67, "gap_type": "indirect", "valence_top_at": "H", "conduction_bottom_at": "M", "least_direct_gap_eV": 3.74, "least_direct_gap_at": "M", "band_gap_with_spin_orbit_eV": 3.66}, "measured": ["Measured on CuScO2 (phase not stated): band gap 3.5 eV.", "Measured on ScCuO2 (3-layer polytype, R-3m): optical gap 3.88 eV (powder, UV-vis absorption spectra).", "Measured on CuScO2 (phase not stated): optical gap 3.3 eV."], "structure": {"cell": {"a": 3.216, "c": 11.351}, "sites": [["Cu", "2c", "1/3", "2/3", 0.25], ["Sc", "2a", 0, 0, 0], ["O", "4f", "1/3", "2/3", 0.0895]], "relaxed_in": "r²SCAN", "starting_structure": "a measured one from the Crystallography Open Database"}, "ground_state": {"method": "r²SCAN", "program": "dft", "energy_above_hull_meV_per_atom": 12, "band_gap_eV": 2.57, "magnetic_order": "none"}, "notes_on_the_results": {"notes": ["The gap with spin–orbit coupling is HSE06's, less the 0.01 eV that the coupling takes from the gap in r²SCAN on this structure."]}, "run_times": {"this_property": ["HSE06 single point with band energies (8 atoms, 98 k-points, bands at 4 k-points): 27 s on 16 vCPUs (AMD EPYC).", "r²SCAN+SOC single point with band energies (8 atoms, 98 k-points, with a search for the band edges): 27 s on 16 vCPUs (AMD EPYC).", "Together these used 14 vCPU-minutes.", "Of these, the runs added for a study of the band edges with spin–orbit coupling used 7.2 vCPU-minutes."]}}